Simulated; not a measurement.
{"property": "XPS core-level shifts at a defect", "host": "β-Ga₂O₃", "formula": "Ga2O3", "space_group": "C2/m", "defect": "C on a site of O next to Ge on a site of Ga", "symbol": "C_O–Ge_Ga(-1)", "charge": -1, "series": ["Core-level shifts of C in β-Ga₂O₃", "Core-level shifts of Ge in β-Ga₂O₃", "Core-level shifts of the host's atoms around a guest on a site of O next to Ge on a site of Ga in β-Ga₂O₃"], "method": "Every value is calculated by DFT, and not measured, in the plane-wave PAW program VASP 6.6.1. The cell has 170 sites, on a lattice from r²SCAN in our DFT code, with one mean-value k-point, a cutoff of 410 eV, a finer grid for the density than usual and the PAW files C, Ga_d_GW, Ge_d_GW and O. The start is the lowest state of this charge in an earlier search of many sites, shapes and spins, in r²SCAN and HSE06. Its relaxation is in the meta-GGA r²SCAN, as a closed shell. That state's bonds, charges and core levels are used to choose at most three atoms, within 5.5 Å of the defect. On that structure, r²SCAN, the screened hybrid HSE06 and the GGA PBEsol give each one's binding energy as the difference of two total energies (ΔSCF), without and with a whole core hole. Its electron leaves the cell, the valence electrons relax, and the atoms and the other core electrons are held. The hole has no spin, and there is no spin–orbit coupling. Such an energy holds a constant of the PAW file, so only its shift is given, from a reference in the same supercell. Our own code aligns each cell with the perfect one by its far atoms' core levels, and takes out the potential of a charged defect's images, as Kumagai and Oba's point charges (Phys. Rev. B 89, 195205) in the crystal's calculated static permittivity. Bader charges are from critic2, with the smooth valence density summed in the whole density's basins, so they can differ from all-electron ones. The warm-ups start from neutral atoms' density, which in a charged cell draws a harmless warning from VASP's mixer (BRMIX).", "definitions": "A positive shift is to a higher binding energy. It's that between two peaks of one sample, with one Fermi level, in the limit of few defects. A defect that moves the Fermi level also moves all the peaks together, which isn't counted. A charged defect's own potential is counted, with no screening by free carriers or by a nearby defect of the other sign. The initial-state part is from the Kohn–Sham core level in the ground state, and the screening part is the rest, which is negative where the electrons screen the hole better than at the reference. The final state is the one that an SCF with a closed shell reached, and there are no satellites, widths or intensities. Few atoms lie beside a dilute defect, so a shift doesn't show that its peak could be seen. A small v is a vacancy.", "lab_check": "This method missed its lab check, whose mark was a mean miss of 25%. On 36 shifts of a host's atom with one or two known bonds changed, r²SCAN's mean miss was 0.63 eV, or 56% of the measured shifts' mean size (59% in HSE06 and 52% in PBEsol). Of the 34 that were measured at 0.3 eV or more, it gave 33 the right sign and 1 almost no shift, but it gave the smaller shift of Si–H in silicon the wrong sign. All are lines of O, C, Si, Ge or As, so no metal's line was checked, and none was measured at a lone defect in a bulk crystal. They are of the same bond at a surface, at an interface or in a film, where its strain, screening and charge differ. Our shift was too large in 13 of the 14 where our defect was charged (mostly O–H), and too small in 15 of the 22 where it was neutral. On 6 shifts between two forms of a guest, mostly in heavily doped or implanted samples, r²SCAN's mean miss was 2.55 eV (89%), with every sign right. Most of that miss is from two shifts in SiO₂ between forms of opposite charge, which it made about 2.5 times too large.", "known_error": "In our tests in r²SCAN, a cell about twice as large moved 35 shifts at 16 charged defects by a mean 0.02 eV (1.5% of their mean size) and at most 0.08, and 12 shifts at 6 neutral ones by a mean 0.04 eV (6%) and at most 0.15, at a deep defect in silicon. A cutoff of 600 eV with harder PAW files for the light elements moved 20 shifts by a mean 0.01 eV (0.7%). Like atoms' core levels in the perfect cells differ by up to 0.04 eV, and mostly by under 0.01, so a shift of under 0.1 eV means little. Searching 61 defects again, with three times the random moves, found a lower state at 7 of their 183 stable charges (4%).", "lines": [{"line": "C 1s", "atom": "C1", "which": "the defect's own C", "neighbours_in_r²SCAN": "1 Ge at 1.82 Å and 3 Ga at 1.95 to 1.98 Å", "Bader_charge_in_r²SCAN_e": -1.53, "against": "the line of C_i(+4) in the same crystal", "note": "With the hole in the reference the lowest empty level lies only 0.03 eV in r²SCAN above the highest filled one, at this k-point, and the far atoms feel only part of the charge that they do of a hole in the perfect crystal (50% in r²SCAN). So some charge may have fallen towards that hole, or another final state may lie close by, and this shift is less sure.", "shift_eV": {"r²SCAN": -11.12, "HSE06": -11.64}, "no_value": {"PBEsol": "Its reference gave no value. With the core hole, the far atoms feel about half of the usual charge or less, by a rough test of ours. So unless a filled defect level is only polarised, the valence band may have given the defect much of an electron, leaving a hole spread over the cell, whose energy this cell can't give."}, "agreement_between_methods": "The two methods agree on the sign. They span 0.52 eV, or 5% of their mean size.", "parts_in_r²SCAN_eV": {"initial_state": -9.95, "screening": -1.17}, "alignment_and_images_included_in_r²SCAN_eV": -1.51, "reference_sites_in_r²SCAN": [{"neighbours": "3 O at 1.29 to 1.30 Å", "Bader_charge_e": 2.3}]}, {"line": "Ge 2p", "atom": "Ge2", "which": "the defect's own Ge", "neighbours_in_r²SCAN": "3 O at 1.81 to 1.83 Å and 1 C at 1.82 Å", "Bader_charge_in_r²SCAN_e": 2.09, "against": "the line of Ge_Ga(+1) in the same crystal", "shift_eV": {"r²SCAN": -1.89, "HSE06": -1.91, "PBEsol": -1.75}, "agreement_between_methods": "The three methods agree on the sign. They span 0.16 eV, or 9% of their mean size.", "parts_in_r²SCAN_eV": {"initial_state": -1.56, "screening": -0.33}, "alignment_and_images_included_in_r²SCAN_eV": -0.58, "reference_sites_in_r²SCAN": [{"neighbours": "4 O at 1.76 to 1.78 Å", "Bader_charge_e": 2.44}]}, {"line": "Ga 2p", "atom": "Ga6", "which": "the Ga whose bonds the defect changes most, or one of several such, which is on or near a site of its own, 1.9 Å from the nearest part of the defect", "neighbours_in_r²SCAN": "1 C at 1.95 Å and 5 O at 1.96 to 2.23 Å", "Bader_charge_in_r²SCAN_e": 1.81, "against": "the line of Ga on the same kind of site in the perfect crystal", "shift_eV": {"r²SCAN": -1.11, "HSE06": -1.16, "PBEsol": -1.04}, "shift_from_the_mean_line_of_all_its_sites_eV": {"r²SCAN": -1.15, "HSE06": -1.21, "PBEsol": -1.11}, "agreement_between_methods": "The three methods agree on the sign. They span 0.12 eV, or 11% of their mean size.", "parts_in_r²SCAN_eV": {"initial_state": -0.83, "screening": -0.28}, "alignment_and_images_included_in_r²SCAN_eV": -0.29, "reference_sites_in_r²SCAN": [{"share": 0.5, "neighbours": "4 O at 1.84 to 1.87 Å", "Bader_charge_e": 1.91, "shift_from_the_mean_eV": 0.04}, {"is_this_atom's": true, "share": 0.5, "neighbours": "6 O at 1.94 to 2.08 Å", "Bader_charge_e": 2.0, "shift_from_the_mean_eV": -0.04}]}], "structure_in_r²SCAN": {"shape": "One C lies on a 4-fold site of O, with 1 Ge at 1.82 Å and 3 Ga at 1.95 to 1.98 Å. One Ge lies on a 4-fold site of Ga, with 3 O at 1.81 to 1.83 Å and 1 C at 1.82 Å. Those two atoms are 1.82 Å apart. The site of O that holds C is of kind 1 of 3, which has 4 Ga at 1.87 to 2.07 Å in the perfect crystal. The site of Ga that holds Ge is of kind 1 of 2, which has 4 O at 1.84 to 1.87 Å in the perfect crystal.", "largest_force_eV_per_Å": 0.03, "triplet_above_the_closed_shell_at_this_structure_and_k_point_eV": 2.52, "nearest_and_most_shifted_atoms": {"columns": "atom, x, y and z (Å from the defect's middle), Bader charge (e), and initial-state shift (eV; C 1s, Ga 2p, Ge 2p and O 1s) from its own site in the perfect crystal, or for one of the defect's own atoms from its reference", "rows": ["C1 -0.655 -0.001 0.629 -1.53 -9.95", "Ge2 0.655 0.001 -0.629 +2.09 -1.56", "O3 0.321 0.005 -2.411 -1.31 +0.08", "O4 1.719 -1.476 -0.475 -1.30 +0.12", "O5 1.721 1.478 -0.476 -1.30 +0.12", "Ga6 -2.447 0.001 -0.132 +1.81 -0.83", "Ga7 -0.793 1.454 1.970 +1.84 -0.90", "Ga8 -0.795 -1.457 1.970 +1.84 -0.91", "O9 -1.243 -0.001 3.265 -1.31 -0.83", "O10 -2.757 1.648 1.336 -1.31 -0.94", "O11 -2.757 -1.652 1.340 -1.32 -0.95", "O12 -2.233 -1.588 -1.284 -1.31 -0.62", "O13 -2.230 1.587 -1.287 -1.31 -0.60", "O14 1.158 -1.540 2.402 -1.30 -0.58", "O15 1.161 1.541 2.400 -1.30 -0.58", "Ga16 0.696 -3.031 -0.684 +1.91 -0.15"]}, "references": {"C_i(+4)": "One C lies between the sites, with 3 O at 1.29 to 1.30 Å. Of the host's other atoms, these have drawn apart: Ga–O from 1.94 to 2.81 Å and Ga–O from 1.94 to 2.80 Å.", "Ge_Ga(+1)": "One Ge lies on a 4-fold site of Ga, with 4 O at 1.76 to 1.78 Å. The site of Ga that holds Ge is of kind 1 of 2, which has 4 O at 1.84 to 1.87 Å in the perfect crystal."}, "primitive_cell_Å": ["0.0000 3.0398 0.0000", "-1.3888 0.0000 5.6410", "6.1283 -1.5199 0.0022"], "supercell_matrix": [[-2, -2, -1], [-4, 1, 0], [1, -1, -2]], "nearest_image_Å": 12.6}, "run_times": ["r²SCAN relaxation in VASP, with core levels and a triplet's single point, 3 runs (170 to 171 atoms): 1,787 to 2,735 s each on 16 vCPUs (AMD EPYC, Intel Xeon).", "r²SCAN relaxation of the perfect cell in VASP, with core levels (170 atoms): 1,010 s on 16 vCPUs (AMD EPYC).", "r²SCAN single point in VASP, and its Bader charges in critic2, 4 runs (170 to 171 atoms): 582 to 751 s each on 16 vCPUs (AMD EPYC, Intel Xeon).", "r²SCAN single points without a core hole and with each, in VASP, from a semilocal warm-up, 5 runs (170 to 171 atoms): 808 to 2,211 s each on 16 vCPUs (AMD EPYC).", "HSE06 single point without a core hole, in VASP, from a semilocal warm-up, 4 runs (170 to 171 atoms): 1,818 to 2,645 s each on 16 vCPUs (AMD EPYC, Intel Xeon).", "HSE06 single point with a core hole, in VASP, from a semilocal warm-up, 10 runs (170 to 171 atoms): 2,048 to 4,410 s each on 16 vCPUs (AMD EPYC, Intel Xeon).", "PBEsol single points without a core hole and with each, in VASP, from a semilocal warm-up, 5 runs (170 to 171 atoms): 600 to 1,229 s each on 16 vCPUs (AMD EPYC, Intel Xeon).", "PBEsol single point without a core hole, in VASP, from a semilocal warm-up (170 atoms): 371 s on 16 vCPUs (AMD EPYC)."]}